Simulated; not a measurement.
{"formula": "CsPt2Se3", "space_group": "R-3m", "property": "spin–orbit splittings at the band edges", "method": {"name": "r²SCAN with spin–orbit coupling", "program": "dft", "known_error": "In our tests on 11 semiconductors with no atom heavier than tellurium, r²SCAN's split-off energies were typically 5% under the measured ones (in Carrier and Wei, arXiv:cond-mat/0403409), while its gaps are usually too narrow, and its spin splittings have had only one test against measurement (Sakano et al., arXiv:1205.3005)."}, "notes": ["The bands, and so the gap, were made self-consistent with spin–orbit coupling, with no atom moved.", "The crystal has an inversion, which with time reversal keeps every level twofold, so no band's spins are split.", "Coordinates of k are in the reciprocal axes of the conventional cell.", "The remaining notes are on the crystal's structure and ground state.", "The gap in r²SCAN+rVV10 is typically 20 to 30% too narrow, by our tests.", "With spin–orbit coupling a gap in r²SCAN+rVV10 is usually too narrow, so it needn't be nearer the real one than the gap without."], "structure": {"cell": {"a": 7.399, "c": 21.166}, "sites": [["Cs", "6c", 0, 0, 0.1995], ["Pt", "3a", 0, 0, 0], ["Pt", "9e", 0.5, 0, 0], ["Se", "18h", 0.1624, 0.8376, 0.6075]], "relaxed_in": "r²SCAN+rVV10", "starting_structure": "a calculated one from the Materials Project"}, "values": {"r²SCAN_gap_without_the_coupling_eV": 1.22, "r²SCAN_gap_with_the_coupling_eV": 1.03, "valence_top_at": "zone-boundary point k = (0, 0.5, 1)", "conduction_bottom_at": "zone-boundary point k = (0, 0.5, 1)", "valence_spin_splitting_meV": 0, "valence_spin_splitting_coefficient_α_eV_Å": 0, "conduction_spin_splitting_meV": 0, "conduction_spin_splitting_coefficient_α_eV_Å": 0}, "ground_state": {"method": "r²SCAN+rVV10", "program": "dft", "energy_above_hull_meV_per_atom": 0, "magnetic_order": "none"}, "notes_on_the_results": {"notes": ["Without the coupling, neither edge is a threefold level that lies clear of the other bands, so no split-off energy is given."]}, "run_times": {"this_property": ["r²SCAN single point, 2 runs (12 atoms): 9 s (3×3×3 k-mesh) and 18 s (5×5×5 k-mesh) on 4 vCPUs (AMD EPYC).", "r²SCAN single point with band energies, 2 runs (12 atoms, 3×3×3 k-mesh): 12 s (bands at 16 k-points) and 17 s (bands at 40 k-points) on 4 vCPUs (AMD EPYC).", "r²SCAN+SOC single point with band energies (12 atoms, 3×3×3 k-mesh, with a search for the band edges over many further k-points): 13 s on 16 vCPUs (AMD EPYC).", "Together these used 7.2 vCPU-minutes."]}}